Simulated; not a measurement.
{"formula": "CsMoF4", "space_group": "P2_1/c", "property": "band gap", "method": {"name": "HSE06, without phonons or spin–orbit coupling", "program": "dft", "known_error": "In our one test on a magnet of a 4d or 5d metal HSE06's gap was about 2 eV wider than the measured one, and in 44 magnetic insulators of 3d metals it missed by 0.7 eV on average."}, "notes": ["Excitations within a partly filled d shell can absorb light far below this gap.", "An atomic sphere holds only a third to three quarters of a 4d or 5d ion's spin.", "Coordinates of k are in the reciprocal axes of the conventional cell.", "The remaining notes are on the crystal's structure and ground state.", "The gap in r²SCAN+U may be too narrow, but a U on Mo or W can also open a gap in a crystal that is really a metal.", "r²SCAN+U can choose the wrong magnetic order, or give one to a crystal that really has none."], "values": {"band_gap_eV": 3.65, "gap_type": "indirect", "valence_top_at": "zone-boundary point k = (0, 0, 0.5)", "conduction_bottom_at": "Γ", "least_direct_gap_eV": 3.7, "least_direct_gap_at": "Γ", "sizes_of_the_largest_moments_within_atomic_spheres_μB": {"Mo": 1.7}}, "structure": {"cell": {"a": 6.868, "b": 5.684, "c": 5.584, "beta": 91.19}, "sites": [["Cs", "2a", 0, 0, 0], ["Mo", "2d", 0.5, 0, 0.5], ["F", "4e", 0.2055, 0.0333, 0.5069], ["F", "4e", 0.4654, 0.6818, 0.6787]], "relaxed_in": "r²SCAN+U (U = 2.7 eV on Mo)", "starting_structure": "a calculated one from the Alexandria database"}, "ground_state": {"method": "r²SCAN+U", "program": "dft", "energy_above_hull_meV_per_atom": 0, "band_gap_eV": 3.91, "magnetic_order": "antiferromagnetic"}, "run_times": {"this_property": ["HSE06 single point with band energies (12 atoms, 36 k-points, bands at 7 k-points, spin-polarised): 16 s on 16 vCPUs (AMD EPYC).", "PBEsol+U single point (12 atoms, 12 k-points, spin-polarised): 6 s on 4 vCPUs (Intel Xeon).", "HSE06 single point (12 atoms, 36 k-points, spin-polarised): 23 s on 16 vCPUs (AMD EPYC).", "Together these used 11 vCPU-minutes."]}}